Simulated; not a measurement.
{"formula": "Ag2SnF8", "space_group": "C2/m", "property": "quasiparticle band gap", "method": {"name": "G₀W₀ from r²SCAN, without phonons or spin–orbit coupling", "program": "VASP 6.6.1", "known_error": "We have no test on such magnets, and in our tests on 16 magnetic insulators of 3d metals, G₀W₀ from r²SCAN missed the measured gap, mostly an optical one, by 0.35 eV on average and by 1.1 at worst, and was usually too narrow."}, "notes": ["Whether the gap is direct is judged in the zone of the magnetic cell, which is twice as large as the crystal's primitive cell and folds its bands.", "VASP gives the quasiparticle levels, in the ground state's magnetic order, and our own scripts extrapolate them in k-points and basis and interpolate them between k-points.", "The remaining notes are on the crystal's structure and ground state.", "r²SCAN can choose the wrong magnetic order, or give one to a crystal that really has none."], "caution": "The crystal's structure or ground state is in some doubt; see the notes after the results.", "structure": {"cell": {"a": 9.144, "b": 7.233, "c": 4.759, "beta": 101.72}, "sites": [["Ag", "4i", 0.359, 0, 0.7135], ["Sn", "2a", 0, 0, 0], ["F", "4i", 0.1289, 0, 0.7099], ["F", "4i", 0.4163, 0, 0.2379], ["F", "8j", 0.1312, 0.1904, 0.2151]], "relaxed_in": "r²SCAN", "starting_structure": "a calculated one from the Alexandria database"}, "values": {"band_gap_eV": 2.8, "gap_type": "indirect, but nearly direct", "least_direct_gap_eV": 2.93, "numerical_error_eV": 0.22, "band_gap_with_spin_orbit_eV": null, "band_gap_in_r²SCAN_eV": 0.82, "quasiparticle_weight_at_valence_top": 0.67, "quasiparticle_weight_at_conduction_bottom": 0.66}, "ground_state": {"method": "r²SCAN", "program": "our DFT code", "energy_above_hull_meV_per_atom": 33, "band_gap_eV": 0.81, "band_gap_with_spin_orbit_eV": 0.8, "magnetic_order": "antiferromagnetic"}, "notes_on_the_results": {"notes": ["By their charge within the atoms' spheres, at the nearest k-points that were calculated, the states at the top are 56% Ag d and 37% F p, and those at the bottom 60% Ag d and 28% F p. In these runs r²SCAN's own gap is 0.82 eV. The electrons' permittivity ε∞, in the RPA on r²SCAN's orbitals, is 3.2 on the finest mesh, and 3.4 on the one before. The quasiparticles' weights Z are 0.67 at the top and 0.66 at the bottom.", "Convergence: meshes of 3 and 8 k-points, with the screening and the empty bands cut off at 100 eV, put the two edge states 2.83 eV apart. Extrapolating the mesh changes that by −0.01 eV, and extrapolating the basis by −0.02 eV. These steps are numerical, and only their sum is G₀W₀'s gap. The basis's effect was found on a coarse mesh, in the chemical cell with parallel spins, with cutoffs of up to 360 eV, and carried to these states by a fit on their orbitals. The gap's numerical error is about ±0.22 eV, mostly from the basis.", "With spin–orbit coupling and the spins along c, the gap is 2.80 eV. The shifts are those of like states in self-consistent r²SCAN+U, at the edges' k-points and others near them in energy. That run has a U of 4 eV, starts from the collinear filling of the d orbitals, and tries no other. These values with the coupling are unsure, since on Ag the coupling may be strong enough to reorder a shell or to bring another level to the gap, which such shifts would miss.", "Spin–orbit coupling on Ag could move the gap by tenths of an eV or more, either way. Spin–orbit coupling on Sn can narrow the gap by tenths of an eV or more where its p or d states form a band edge, above all a degenerate one.", "The remaining notes are on the crystal's structure and ground state.", "In rougher runs, whose k-points may differ, another magnetic order lies only 1.1 meV per Ag above the one that is given, and has a gap in r²SCAN that is about 0.3 eV narrower."]}, "run_times": {"this_property": ["Our DFT code, r²SCAN single point with band energies (22 atoms, 128 k-points, bands at 1 k-point, spin-polarised): 8 s on 16 vCPUs (AMD EPYC)."]}}